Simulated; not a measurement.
{"formula": "Ni2IrSe6", "space_group": "C2/m", "property": "electric field gradients and quadrupole couplings", "method": {"name": "r²SCAN+rVV10", "program": "our DFT code", "known_error": "These runs use's own PAW data, which differ from the ground state's."}, "notes": ["The gradients are for atoms at rest. Vzz is the tensor's principal value of largest size. A coupling is the size of eQVzz/h, for the isotope's tabulated quadrupole moment Q (Stone, IAEA, INDC(NDS)-0833, 2021). A site's number counts its element's sites in the structure's order.", "Spin–orbit coupling is left out, which can move the gradients at and beside Ir. In our tests it moved some heavy elements' by next to nothing, and Bi's in Bi₂Se₃ by over half."], "caution": "Some of these results are doubtful; see the notes after them.", "structure": {"cell": {"a": 11.843, "b": 3.608, "c": 7.94, "beta": 96.64}, "sites": [["Ni", "4i", 0.3294, 0, 0.6659], ["Ir", "2a", 0, 0, 0], ["Se", "4i", 0.1429, 0, 0.52], ["Se", "4i", 0.197, 0, 0.1419], ["Se", "4i", 0.4765, 0, 0.2052]], "relaxed_in": "r²SCAN+rVV10", "starting_structure": "a calculated one from the Alexandria database"}, "values": {"sites": {"Ni": {"Vzz_1e21_V_per_m2": 1.18, "asymmetry": 0.52, "isotope": "61Ni", "quadrupole_coupling_size_MHz": 4.61, "highest_NQR_line_MHz": 2.4}, "Ir": {"Vzz_1e21_V_per_m2": 11.2, "asymmetry": 0.17, "Vzz_axis": "at 58° to its shortest bond (to Se)", "isotope": "191Ir", "quadrupole_coupling_size_MHz": 221, "highest_NQR_line_MHz": 111}, "Se1": {"Vzz_1e21_V_per_m2": 6.53, "asymmetry": 0.36}, "Se2": {"Vzz_1e21_V_per_m2": 8.9, "asymmetry": 0.71}, "Se3": {"Vzz_1e21_V_per_m2": 8.29, "asymmetry": 0.34}}}, "ground_state": {"method": "r²SCAN+rVV10", "program": "our DFT code", "energy_above_hull_meV_per_atom": 21, "magnetic_order": "none"}, "notes_on_the_results": {"notes": ["By Löwdin's projections in our DFT code, Ir's d orbitals hold 7.90 electrons, and dxy + dx²−y² − (dxz + dyz)/2 − dz² is +0.01, with z along the axis of Vzz. These counts move charge from anions to cations, so they compare only between sites with like neighbours, and to about 0.03 electron. A positive imbalance makes Vzz more positive, but uneven p orbitals, which aren't counted, often outweigh it.", "The gradient at Ir is less sure than the known error says.", "The gradient at Ni is less sure than the known error says. In our repeats of gradients over 0.3 × 10²¹ V/m² that passed our other checks, our DFT code's and VASP's sizes differed by over a quarter at 17 of 48 sites of Ni, against 4% of the sites of most other elements.", "At Ni, Se1, Se2 and Se3, a coarser mesh of k-points may change the gradient by up to a quarter, or by 0.04 × 10²¹ V/m² where it is small."]}, "run_times": {"this_property": ["Our DFT code, r²SCAN+rVV10 single point with electric field gradients (9 atoms, 2,400 k-points): 66 s on 16 vCPUs (Intel Xeon).", "Our DFT code, r²SCAN+rVV10 single point with electric field gradients on a coarser k-mesh as a check (9 atoms, 1,152 k-points): 2.1 min on 4 vCPUs (Intel Xeon).", "Our DFT code, r²SCAN+rVV10 single point (9 atoms, 540 k-points): 19 s on 16 vCPUs (AMD EPYC).", "Together these used 31 vCPU-minutes."]}}